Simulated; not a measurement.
{"formula": "CuP3O9", "space_group": "P2_12_12_1", "property": "orbital make-up of the electronic states", "method": {"name": "r²SCAN, with Löwdin's projections of the states", "program": "our DFT code", "known_error": "In our tests on 61 crystals, our DFT code and VASP agreed within 0.05 eV on a centre and 1 point on a share nine times in ten, but another choice of orbitals often changes a share by 10 to 60% of itself, and typically moves a centre by 0.1 eV, or by 0.3 for an early metal's d and 0.7 for a metal's p."}, "notes": ["Our DFT code projects the states on free atoms' orbitals, made orthogonal by Löwdin's method, and our own script averages over energy, so counts and shares are approximate.", "A shell's centre is the mean energy of the middle 80% of its filled states, over all its element's atoms, and its marks are the means around their 10% and 90% points. Its count includes its share of the bonds, so a formally empty shell has one too.", "Energies are from the valence-band top, and states are counted down to −12 eV. A shell may have gaps between its marks, so its centre is a mean and needn't be a level. Weight in a distant band can pull a mark far out, and the centre too.", "The shares of the highest filled and the lowest empty state are means over any states that are degenerate with them. Those within 0.3 eV can differ, since a flatter band nearby can outweigh that state.", "The rest of the states lies in shells that aren't named, such as most elements' outer s, or in no orbital, as between the atoms. Most metals' empty p shells aren't projected on, so their neighbours' counts and shares take in part of that weight.", "The remaining notes are on the crystal's structure and ground state.", "r²SCAN can choose the wrong magnetic order, or give one to a crystal that really has none."], "caution": "Some of these results are doubtful; see the notes after them.", "values": {"filled_shells": {"Cu 3d": {"electrons_per_atom": 8.8, "centre_eV": -3.43, "lower_mark_eV": -5.9, "upper_mark_eV": -1.2}, "P 3p": {"electrons_per_atom": 1.1, "centre_eV": -5.72, "lower_mark_eV": -10.0, "upper_mark_eV": -1.7}, "O 2p": {"electrons_per_atom": 5.0, "centre_eV": -2.95, "lower_mark_eV": -7.4, "upper_mark_eV": -0.4}}, "shares_within_0.3_eV_of_the_valence_band_top_percent": {"O 2p": 91, "Cu 3d": 6, "P 3p": 1, "the rest": 2}, "shares_within_0.3_eV_of_the_conduction_band_bottom_percent": {"Cu 3d": 53, "O 2p": 38, "P 3p": 2, "the rest": 7}, "shares_of_the_highest_filled_state_percent": {"O 2p": 95, "Cu 3d": 3, "P 3p": 1, "the rest": 2}, "shares_of_the_lowest_empty_state_percent": {"Cu 3d": 56, "O 2p": 34, "P 3p": 2, "the rest": 8}, "other_spins_edge_below_the_valence_band_top_eV": 0.06, "other_spins_edge_above_the_conduction_band_bottom_eV": 5.46, "top_and_bottom_have_opposite_spins": false}, "structure": {"cell": {"a": 8.221, "b": 8.393, "c": 8.429}, "sites": [["Cu", "4a", 0.134, 0.143, 0.3527], ["P", "4a", 0.0307, 0.6811, 0.8137], ["P", "4a", 0.1757, 0.5117, 0.3086], ["P", "4a", 0.21, 0.1916, 0.9505], ["O", "4a", 0.0462, 0.2253, 0.8526], ["O", "4a", 0.0896, 0.3711, 0.3765], ["O", "4a", 0.106, 0.1266, 0.582], ["O", "4a", 0.102, 0.5965, 0.1695], ["O", "4a", 0.1331, 0.8161, 0.8725], ["O", "4a", 0.1429, 0.5355, 0.7602], ["O", "4a", 0.1602, 0.1556, 0.1156], ["O", "4a", 0.1792, 0.9149, 0.3584], ["O", "4a", 0.2094, 0.6348, 0.4487]], "relaxed_in": "r²SCAN", "starting_structure": "a calculated one from the Materials Project"}, "ground_state": {"method": "r²SCAN", "program": "our DFT code", "energy_above_hull_meV_per_atom": 27, "magnetic_order": "ferromagnetic", "kind_of_order_is_decided_in_this_method": false}, "notes_on_the_results": {"notes": ["What a shell has below the lowest energy that is counted, as in the 2s bands of N, O and F, is left out, so its count can be short. That limit may run through a band here, so the marks and centres of P 3p may depend on it.", "The remaining notes are on the crystal's structure and ground state.", "Learned potentials relaxed some other structures of this formula and put them higher, and DFT didn't calculate them, so one may still be lower.", "The magnetic order is undecided, since the lowest states are too close to rank with confidence.", "The gap depends on the order: in r²SCAN and on the same k-points, another state, with opposed spins and no net moment, has a gap that is 0.08 eV wider.", "Without a U, the gap in r²SCAN of a compound with moments on an open d shell can be several times too narrow."]}, "run_times": {"this_property": ["Our DFT code, r²SCAN single point with density of states (52 atoms, 3×3×3 k-mesh, 7×7×7 k-mesh for the density of states, spin-polarised): 7.9 min on 16 vCPUs (Intel Xeon)."]}}